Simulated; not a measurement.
{"formula": "Cs2KCl3", "space_group": "P-3m1", "property": "effective masses", "method": {"name": "r²SCAN+rVV10 without spin–orbit coupling or phonons, as the bare bands' conductivity masses, averaged over each edge's carriers at 300 K", "program": "The DFT code and BoltzTraP2 26.3.1", "known_error": "We have no test on bands as narrow as its holes', whose masses depend strongly on the functional, and whose real carriers often hop as small polarons, while in our tests the electrons' masses of 12 semiconductors were 8% off HSE06's."}, "notes": ["A carrier's mass is the harmonic mean over directions.", "The distance to the next band is the least at one k-point, among the states within 0.1 eV of the edge.", "The remaining notes are on the crystal's structure and ground state.", "The gap of a halide in r²SCAN+rVV10 is typically 25 to 35% too narrow, by our tests."], "caution": "The crystal's structure or ground state is in some doubt; see the notes after the results.", "values": {"electron_mass_mₑ": 0.43, "electron_masses_by_direction_mₑ": {"in the ab plane": 0.42, "along c": 0.45}, "electron_density_of_states_mass_mₑ": 0.43, "effective_density_of_conduction_states_at_300_K_per_cm3": 7e+18, "conduction_bottom_at": "Γ", "distance_to_the_next_conduction_band_eV": 1.08, "hole_mass_mₑ": 6.7, "hole_masses_by_direction_mₑ": {"in the ab plane": 8.0, "along c": 5.2}, "hole_density_of_states_mass_mₑ": 13, "effective_density_of_valence_states_at_300_K_per_cm3": 1.2e+21, "valence_top_at": "Γ", "distance_to_the_next_valence_band_eV": 0.0}, "structure": {"cell": {"a": 4.689, "c": 11.783}, "sites": [["Cs", "2d", "1/3", "2/3", 0.3207], ["K", "1a", 0, 0, 0], ["Cl", "1b", 0, 0, 0.5], ["Cl", "2d", "1/3", "2/3", 0.8589]], "relaxed_in": "r²SCAN+rVV10", "starting_structure": "a calculated one from the Open Quantum Materials Database"}, "ground_state": {"method": "r²SCAN+rVV10", "program": "dft", "energy_above_hull_meV_per_atom": 37, "magnetic_order": "none"}, "notes_on_the_results": {"notes": ["The remaining notes are on the crystal's structure and ground state.", "Learned potentials relaxed some other structures of this formula and put them higher, and DFT didn't calculate them, so one may still be lower."]}, "run_times": {"this_property": ["r²SCAN+rVV10 single point with band energies, 2 runs (6 atoms, 50 k-points): 4 s (bands at 16 k-points) and 8 s (bands at 31 k-points) on 4 vCPUs.", "r²SCAN+rVV10 single point with band energies, 4 runs (6 atoms, 50 k-points): from 4 s to 7 s (both of those: bands at 320 k-points) on 16 vCPUs, summing to 22 s.", "BoltzTraP2, band interpolation and Boltzmann transport (6 atoms, 9 bands, 480 irreducible k-points): 17 s on 4 vCPUs (Intel Xeon).", "Together these used 7.8 vCPU-minutes."]}}